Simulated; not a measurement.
{"step": "SiClI* → SiCl* + I*", "face": "CoSi₂(111)", "about": "Part of a network of reactions for the thermal atomic layer deposition of CoSi2 on itself. The slab was cut from the crystal at rev-vdW-DF2's lattice (a = 5.349 Å), and is 10.7 Å thick, with its lowest 50% of atoms held and Si outermost. In rev-vdW-DF2 it had the lowest surface energy of 18 endings of 9 low-index faces that aren't polar, each in its smallest cell, at chemical potentials midway between those of the film's equilibria with its two neighbouring solids. In rev-vdW-DF2's tests of this slab with Cl, CO and an adatom, a finer k-mesh than the energies' moved an energy of adsorption by up to 0.02 eV (1.6%), a wider cell (where the site was the same) by 0.01 eV (1.2%), and more held layers by 0.09 eV (7.5%), where the percentages are of those energies' mean size.", "method": "Plane-wave PAW DFT in our DFT code. rev-vdW-DF2 made the structures and vibrations, from starts that learned potentials proposed, and r²SCAN+rVV10, optB88-vdW and RPBE are single points on those structures. optB88-vdW is close kin to rev-vdW-DF2, so their agreement shows little, and RPBE has no dispersion, so it binds large fragments too weakly. A star marks what is adsorbed. Each fragment is alone in its cell on a clean face, where a film that grows is crowded and rough. Energies are electronic, with no zero-point energy unless they say so. The slab is Co36Si72, with its lowest 54 atoms held, in a cell of 1.12 nm² by 27.5 Å, with a dipole correction. Its k-mesh is 2×2 shifted for structures and 3×3 shifted for energies, which are extrapolated from a Gaussian smearing of 0.2 eV. Each energy had a search for lower electronic states. rev-vdW-DF2's also tested for a magnet, and the other methods have spin only where it found one. Wavenumbers are with the slab held still, so by the reduced mass the stretch of a bond to one of its atoms is too low, by up to about half where that atom is much the lighter. Reactants and products are each at their lowest found, and apart, from runs that aren't among those timed here. Atoms count as bonded within 1.22 times the sum of their covalent radii plus 0.1 Å, and hollows of different stacking aren't told apart.", "search": "The learned potential PET-MAD began 18 scans and 40 guesses with the bonds half made, and refined the lowest, which it also tried at 24 other places. Another learned potential climbed from 32 copies of the lowest tops. DFT tried 3 of the lowest paths, and a lower one may exist. Moves between sites and conformers are taken to be faster than the step. One calculator jumped between all these structures, which is the likely cause of any warning on its trajectory's energy.", "known_errors": ["Against 15 barriers of small molecules on Ru, Rh, Ir and NiAl, derived from measurements (three are those of functionals that match molecular beams, one of them RPBE), the mean absolute error was 0.41 eV (46% of the mean size) in rev-vdW-DF2, 0.50 (55%) in r²SCAN+rVV10, 0.35 (39%) in optB88-vdW and 0.16 (18%) in RPBE. On average rev-vdW-DF2 put the 7 from the gas 0.56 eV (77%) too low, the 5 splittings on the surface 0.29 eV (31%) too low and the 3 recombinations 0.28 eV (22%) too high. In rev-vdW-DF2, 29 differences between them of over 0.2 eV (0.87 on average) were 58% off, and 86% had the right sign. So rev-vdW-DF2 missed our pass mark (0.2 eV and 25%, with differences under 50% off and 85% right in sign). RPBE met it. Trends between faces are barely tested. No measured case had a halogen, a precursor or a large ligand, or was on Mo or a silicide.", "A random 162 steps were searched again on PET-MAD alone, about three times as hard and from another seed. In rev-vdW-DF2 its top was over 0.1 eV lower (about 14% of a typical barrier) in 24, and that much higher in 11. Only 10 of the lower ones were converged saddles that lead to the products, and those were at most 0.5 eV lower.", "As a test of the program alone, VASP made r²SCAN+rVV10 single points on the same structures for 1099 steps of smaller fragments without spin. Its barriers differed from our DFT code's by a mean 0.004 eV (0.6% of their mean size), and by at most 0.03."], "outcome": "The top is a saddle that was converged on DFT's forces, with a negative curvature along its mode. DFT relaxations from its two sides gave the structures before and after it. Those could stop at 0.05 eV/Å, so either may be a shelf and no true minimum.", "top_above_the_reactants_eV": {"rev-vdW-DF2": 0.24, "r²SCAN+rVV10": 0.23, "optB88-vdW": 0.3, "RPBE": 0.35, "range": "0.12 eV, 43% of their mean size (0.07 eV without RPBE)"}, "reaction_energy_eV": {"rev-vdW-DF2": -0.38, "r²SCAN+rVV10": -0.65, "optB88-vdW": -0.2, "RPBE": -0.47, "range": "0.45 eV, 106% of their mean size (0.45 eV without RPBE)", "signs": "agree"}, "rates": {"about": "By transition-state theory, at kT/h over the highest in free energy of the top and the two sides, with no tunnelling, diffusion or count of equivalent paths. Where two fragments meet, a constant is per site, and is to be multiplied by both coverages. The adsorbate's atoms vibrate harmonically on a rigid slab, with imaginary modes and those under 50 cm⁻¹ raised to that, which understates the entropy of what is loosely bound.", "°C": [200, 300, 400], "forward": {"rev-vdW-DF2_zero_point_change_to_the_top_eV": -0.02, "rev-vdW-DF2_prefactor_over_the_top_at_300_°C_per_s": "4.4e+12", "log10_rate_constant_per_s": {"rev-vdW-DF2": [10.3, 10.7, 11.0], "r²SCAN+rVV10": [10.3, 10.8, 11.1], "optB88-vdW": [9.6, 10.2, 10.6], "RPBE": [9.1, 9.7, 10.2], "range": [1.2, 1.1, 0.9], "range_without_RPBE": [0.7, 0.6, 0.5]}}, "backward": {"rev-vdW-DF2_zero_point_change_to_the_top_eV": -0.01, "rev-vdW-DF2_prefactor_over_the_top_at_300_°C_per_s": "4.2e+12", "log10_rate_constant_per_s": {"rev-vdW-DF2": [6.2, 7.3, 8.1], "r²SCAN+rVV10": [3.3, 5.0, 6.1], "optB88-vdW": [7.4, 8.3, 9.0], "RPBE": [4.0, 5.5, 6.6], "range": [4.1, 3.3, 2.9], "range_without_RPBE": [4.1, 3.3, 2.9]}}}, "in_rev-vdW-DF2": {"apart": {"SiClI*": "Si to 1 Co and 1 Si", "I*": "I to 1 Co and 1 Si", "SiCl*": "Si to 3 Co and 4 Si"}, "along_the_path": {"before": {"eV_against_the_top_on_the_structures_mesh": -0.12, "parting_Si2–I3_Å": 2.8, "bonded": "Si to 1 Co and 2 Si; I to 1 Co and 2 Si"}, "top": {"eV_against_the_top_on_the_structures_mesh": 0.0, "parting_Si2–I3_Å": 3.36, "bonded": "Si to 1 Co and 2 Si; I to 1 Co and 1 Si"}, "after": {"eV_against_the_top_on_the_structures_mesh": -0.01, "parting_Si2–I3_Å": 3.64, "bonded": "Si to 1 Co and 2 Si; I to 1 Co and 1 Si"}}, "at_the_top": {"bonds_to_the_slab_Å": {"Si2–Co(s)": [2.21], "Si2–Si(s)": [2.4, 2.49], "I3–Co(s)": [2.68], "I3–Si(s)": [2.74]}, "own_bonds_Å": {"Cl1–Si2": 2.08}, "bader_charge_e": -0.16, "bader_charges_e": {"Cl1": -0.72, "Si2": 0.79, "I3": -0.23}, "work_function_eV": {"clean": 5.15, "with_it": 4.98}, "d_band_centre_of_the_bonded_atoms_when_clean_eV": -1.26, "largest_move_of_a_slab_atom_Å": 0.16, "wavenumbers_cm-1": "17 42 51 55 103 131 209 217 537", "structure_Å": "Cl1 0.00 0.00 3.21; Si2 0.97 0.50 1.44; I3 2.86 3.21 2.08; Co(s) 0.46 0.26 -0.70; Si(s) 2.51 -0.80 0.15; Si(s) 0.43 2.49 0.04; Co(s) 2.40 3.56 -0.54; Si(s) 4.41 2.44 -0.04"}}, "doubts": ["Some of these results are doubtful; see the notes after them."], "notes_on_the_results": {"doubts": ["On a rigid slab the saddle has no imaginary mode, so its lowest one is left out of the rates."]}, "run_times": ["a search for a fragment's poses with the learned potential PET-MAD (111 atoms): 466 s on 16 vCPUs (AMD EPYC).", "a search for a step's saddles with the learned potential PET-MAD (111 atoms): 652 s on 16 vCPUs (AMD EPYC).", "rev-vdW-DF2 search for a saddle and its ends in our DFT code, with the learned potential PET-MAD choosing the steps, 2 runs (111 atoms): 361 to 901 s each on 16 vCPUs (AMD EPYC, Intel Xeon).", "rev-vdW-DF2 relaxation of a slab in our DFT code (108 atoms): 32 s on 16 vCPUs (AMD EPYC).", "rev-vdW-DF2 single point on a slab in our DFT code, with a search for lower electronic states, 3 runs (108 to 111 atoms): 19 to 303 s each on 16 vCPUs (AMD EPYC).", "r²SCAN+rVV10 single point on a slab in our DFT code, with a search for lower electronic states, 2 runs (108 to 111 atoms): 115 to 191 s each on 16 vCPUs (AMD EPYC).", "optB88-vdW single point on a slab in our DFT code, with a search for lower electronic states, 2 runs (108 to 111 atoms): 45 to 52 s each on 16 vCPUs (AMD EPYC).", "RPBE single point on a slab in our DFT code, with a search for lower electronic states, 2 runs (108 to 111 atoms): 34 to 39 s each on 16 vCPUs (AMD EPYC).", "searches for saddles and their ends with a learned potential, and not DFT (111 atoms): 6 s on one shared H100.", "rev-vdW-DF2 force constants of an adsorbate by finite differences in our DFT code (111 atoms): 322 s on 16 vCPUs (AMD EPYC)."]}